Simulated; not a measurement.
{"formula": "YMnSi", "space_group": "Pnma", "property": "plasma frequency and Fermi velocity", "method": {"name": "r²SCAN", "program": "The DFT code and BoltzTraP2 26.3.1", "known_error": "In our tests on 28 metals, its plasma frequencies missed the measured ones by 13% in the median and were mostly too high, most of all in the magnets Fe and FeSn, at 1.7 and 2.6 times the measured."}, "notes": ["BoltzTraP2 interpolated the bands from 1050 irreducible k-points. The sums over the Fermi surface are at 300 K, without spin–orbit coupling. The plasma frequency is Drude's, unscreened. All electrons are taken to have one mean free path λ, which isn't calculated. Correlations that make electrons heavier are left out.", "These are the figures of the magnetic order that is given, and can change much with that order.", "The remaining notes are on the crystal's structure and ground state.", "A non-collinear magnetic order, of which none was calculated, may be lower.", "r²SCAN can give a metal moments that are too large, or that the real one lacks, and can choose the wrong order.", "r²SCAN's large moments on Mn made several metals' volumes over 5% too large in our tests."], "caution": "The crystal's structure or ground state is in some doubt; see the notes after the results.", "values": {"plasma_frequency_eV": 1.85, "rms_fermi_velocity_1e5_m_per_s": 1.71, "resistivity_times_mean_free_path_1e-16_ohm_m2": 26.5, "lowest_plasma_frequency_eV": 1.69, "highest_plasma_frequency_eV": 2.05, "resistivity_times_mean_free_path_along_best_axis_1e-16_ohm_m2": 21.7, "resistivity_times_mean_free_path_along_worst_axis_1e-16_ohm_m2": 30.6}, "structure": {"cell": {"a": 6.983, "b": 4.123, "c": 7.997}, "sites": [["Y", "4c", 0.018, 0.25, 0.1836], ["Mn", "4c", 0.1445, 0.25, 0.5619], ["Si", "4c", 0.2795, 0.25, 0.8864]], "relaxed_in": "r²SCAN", "starting_structure": "a calculated one from the Materials Cloud three-dimensional crystals database, as copied in the data set Massive Atomic Diversity"}, "ground_state": {"method": "r²SCAN", "program": "dft", "energy_above_hull_meV_per_atom": 16, "magnetic_order": "antiferromagnetic"}, "notes_on_the_results": {"notes": ["The plasma frequency is 2.05 eV along c, 1.79 along a and 1.69 along b, with a root mean square of 1.85.", "The resistivity times λ is 21.7 × 10⁻¹⁶ Ω m² along c, 29.0 along b and 30.6 along a, with a harmonic mean of 26.5.", "The remaining notes are on the crystal's structure and ground state.", "The crystal lies 16 meV per atom above another structure of this formula, one from the Materials Project in space group P4/nmm."]}, "run_times": {"this_property": ["r²SCAN single point with band energies, 8 runs (12 atoms, 360 k-points, spin-polarised): from 40 s (bands at 69 k-points) to 78 s (bands at 525 k-points) on 16 vCPUs (AMD EPYC), summing to 7.5 min.", "BoltzTraP2, band interpolation and Boltzmann transport, 4 runs (12 atoms, 10 bands): from 4 s (69 irreducible k-points) to 9 s (1,050 irreducible k-points) on 4 vCPUs (Intel Xeon), summing to 22 s.", "Together these used 2.0 vCPU-hours."]}}